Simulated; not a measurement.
{"formula": "V4Rh5Sb5", "space_group": "I-4", "property": "refractive index and optical absorption", "method": {"name": "r²SCAN by independent particles, moved to HSE06's gap, without excitons, local fields, phonons or spin–orbit coupling", "program": "dft", "known_error": "In our tests on 54 crystals with direct gaps over 1.2 eV, it missed the refractive index measured below the gap by 3% on average, while Abbe numbers were about a quarter too high, and absorption near the edge was often only half the measured."}, "notes": ["If p, d or f levels of Sb form a band edge, spin–orbit coupling mixes them, which can brighten a weak or forbidden transition, though not one that parity forbids.", "The onsets share the error of HSE06's gap. In our tests on 13 compounds of Ru, Rh or Os without moments, to which it gave under 2.3 eV, HSE06's gap was always wider than the measured one, by 0.35 eV on average.", "Coordinates of k are in the reciprocal axes of the conventional cell."], "caution": "The crystal's structure or ground state is in some doubt; see the notes after the results.", "structure": {"cell": {"a": 9.46, "c": 6.021}, "sites": [["V", "8g", 0.0984, 0.2001, 0.2566], ["Rh", "2a", 0, 0, 0], ["Rh", "8g", 0.1078, 0.7155, 0.4729], ["Sb", "2c", 0, 0.5, 0.25], ["Sb", "8g", 0.0868, 0.2163, 0.7618]], "relaxed_in": "r²SCAN", "starting_structure": "a calculated one from the Open Quantum Materials Database"}, "values": {"refractive_index_at_long_wavelengths": 4.58, "electronic_permittivity": 21.0, "refractive_index_at_589_nm": 5.66, "refractive_index_at_589_nm_by_polarisation": {"across c": 5.54, "along c": 5.89}, "birefringence_at_long_wavelengths": 0.005, "birefringence_at_589_nm": 0.348, "abbe_number": null, "onset_of_direct_absorption_at_1_per_μm_eV": 1.47, "onset_above_band_gap_eV": 0.22, "onset_of_direct_absorption_at_10_per_μm_eV": 1.63, "direct_absorption_at_589_nm_per_μm": 55, "efficiency_of_an_ideal_solar_cell_0.5_μm_thick_by_direct_absorption_percent": 26.7}, "ground_state": {"method": "r²SCAN", "program": "dft", "energy_above_hull_meV_per_atom": 0, "magnetic_order": "none"}, "notes_on_the_results": {"notes": ["Every transition is moved up by 0.55 eV, which makes the least direct gap 1.42 eV, as in HSE06. The band gap in HSE06 is 1.25 eV, and without phonons nothing is absorbed between the two.", "The transition across r²SCAN's least direct gap, at the zone-boundary point k = (0.5, 0, 0.5), is weak: its Kane energy 2|p|²/m is 0.02 eV, as a mean over polarisations (0.02 across c and 0.00 along c). The first transition at that point whose mean Kane energy is 1 eV or more lies 2.07 eV higher.", "The polarisations' onsets lie close together: their spread, from where one reaches 1 per μm to where all do, is 0.03 eV.", "Up to 8 eV, the mean ε₂, smoothed by 0.1 eV, has peaks of 31 at 2.3 eV and 8.0 at 6.3 eV.", "Light of 589 nm lies above the direct gap, so the index there is the real part of a complex one, which we haven't tested and which can change fast with the wavelength. The mean index doesn't rise from 656 nm to 486, where it is 6.39 and 4.54, so it has no Abbe number.", "Sunlight (AM1.5G) offers 37.6 mA/cm² above the band gap of 1.25 eV, of which a film 500 nm thick on a mirror, with no reflection at its front, absorbs 30.5 by direct transitions. With only the radiative loss of a perfect absorber with that gap, a film's efficiency would be 26.7%.", "The remaining notes are on the crystal's structure and ground state.", "Without spin–orbit coupling, a narrow gap in r²SCAN of a compound of Sb, Te, Hg or Tl can be too wide as well as too narrow."]}, "run_times": {"this_property": ["HSE06 single point with band energies (14 atoms, 81 k-points, bands at 4 k-points): 94 s on 16 vCPUs (Intel Xeon).", "r²SCAN single point with independent-particle optics (14 atoms, 160 k-points, 80-point k-mesh for the optics, 204 bands, k·p interpolation between the k-points): 3.3 min on 4 vCPUs (Intel Xeon).", "r²SCAN single point with independent-particle optics (14 atoms, 160 k-points, 1 k-point for the optics, 65 empty bands): 1.9 min on 4 vCPUs (Intel Xeon).", "Together these used 46 vCPU-minutes."]}}